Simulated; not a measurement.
{"formula": "CdGa4P4S", "space_group": "R3m", "property": "point defect", "of": {"defect": "Sm on Cd's site"}, "method": {"name": "r²SCAN supercell at one k-point, searched from several starting structures in PBEsol, corrected for its size, and set against HSE06's band edges, with the 4f electrons of Sm held in the core, as many as Sm³⁺ has", "program": "VASP 6.6.1, with our DFT code for the band edges and the permittivity, and pydefect 0.10.1 for the correction", "known_error": "This sort of defect wasn't checked systematically, but donors' levels deeper than 0.1 eV were 0.4 eV from measured ones on average, and anion vacancies' 0.6 eV; any level at which the 4f shell of Sm gains or loses an electron is missing, and so is any charge that needs one; formation energies were 0.5 eV off for Schottky and Frenkel pairs, nearly all in halides, and a like calculation of neutral oxygen vacancies was 0.8 eV off."}, "notes": ["Charges from +1 to −1 were calculated, in a supercell of 70 atoms whose images lie 10.3 Å apart. There, at one mean-value k-point, away from Γ, VASP relaxed ten defect structures with PBEsol, and then, with r²SCAN, the best at each charge that the defect held. A relaxation stops, often at its first step in the second functional, once it is predicted to gain under 4 meV more in the first or 8 meV in the second, and that gain is counted. One that runs out of steps may have up to 50 meV left. The size correction (after Kumagai and Oba) uses a static permittivity of 11.1 to 11.2 by axis.", "Only the nearest neighbours are listed, so longer bonds may be left out.", "The remaining notes are on the crystal's structure and ground state.", "The gap in r²SCAN is typically 20 to 30% too narrow, by our tests."], "caution": "Some of these results are doubtful; see the notes after them.", "structure": {"cell": {"a": 3.885, "c": 48.454}, "sites": [["Cd", "3a", 0, 0, 0], ["Ga", "3a", 0, 0, 0.1969], ["Ga", "3a", 0, 0, 0.4007], ["Ga", "3a", 0, 0, 0.5947], ["Ga", "3a", 0, 0, 0.7988], ["P", "3a", 0, 0, 0.0516], ["P", "3a", 0, 0, 0.2459], ["P", "3a", 0, 0, 0.4497], ["P", "3a", 0, 0, 0.8478], ["S", "3a", 0, 0, 0.6421]], "relaxed_in": "r²SCAN", "starting_structure": "a calculated one, made by putting other elements into a structure from the Materials Project or the Crystallography Open Database and relaxing it with the learned potential PET-OMat"}, "values": {"host_band_gap_eV": 2.36, "stable_charges": [1, 0], "transition_levels": [{"charges": "+1/0", "above_valence_band_eV": 2.34, "below_conduction_band_eV": 0.02, "kind": "shallow donor"}], "formation_energy_with_fermi_level_at_valence_band_top_eV": {"+1": 0.78, "0": 3.12}, "formation_energy_with_fermi_level_in_mid_gap_eV": 1.96, "growth_for_these_energies": {"favours_the_defect": "most", "chemical_potentials_from_elements_at_0_K_eV": {"Sm": -3.58, "Cd": 0.0}, "in_equilibrium_with": ["the phases into which the crystal would decompose, in its place", "elemental Cd", "solid CdS from the Materials Project", "solid Sm₂S₃ from the Materials Project"]}}, "ground_state": {"method": "r²SCAN", "program": "our DFT code", "energy_above_hull_meV_per_atom": 21, "magnetic_order": "none"}, "notes_on_the_results": {"notes": ["Aligned by the mean electrostatic potential, HSE06's valence-band top lies 0.25 eV below r²SCAN's, and its conduction-band bottom 0.20 eV above r²SCAN's, whose gap is 1.91 eV with the supercell's settings. Unless it is said below, a deep level stays put while those edges move, so its depth changes by that edge's shift.", "The level (+1/0) is shallow: no deeper state of its electron was found by a search that began in PBEsol, and a hydrogen-like model with a calculated band mass of 0.2 free-electron masses binds it by roughly 0.022 eV.", "At a charge of +1, it has 3 S at 2.61 Å and 1 P at 2.74 Å, where Cd had 1 P at 2.50 Å and 3 S at 2.54 Å.", "The competing phases have Sm only as trivalent, so a real phase with another valence could raise the defect's least cost. These energies put the crystal 21 meV per atom above its competing phases of other formulas, which is within the functional's error, so it is taken as level with them, which narrows the chemical potentials' range or fixes them.", "The 4f electrons of Sm are held in the core, so any band edge, level or trapping that they would bring is left out. At a charge of −1 the extra electrons spread widely from each of the search's usual starting structures that settled in PBEsol, whose conduction band lies too low. So four distorted starting structures were relaxed again at a k-point where that band lies 0.34 eV higher. None gave a settled structure with those electrons localised in the gap. A DX centre isn't ruled out."]}, "run_times": {"this_property": ["Our DFT code, r²SCAN single point (10 atoms, 49 k-points): 6 s on 4 vCPUs (Intel Xeon Platinum 8375C).", "Our DFT code, HSE06 single point with band energies (10 atoms, 49 k-points, bands at 1 k-point): 39 s on 16 vCPUs (AMD EPYC).", "Our DFT code, r²SCAN single point with band energies (10 atoms, 121 k-points, bands at 4 k-points): 23 s on 4 vCPUs (Intel Xeon Platinum 8259CL).", "Our DFT code, r²SCAN DFPT Γ-point phonons, permittivity and Born charges with their ground state (10 atoms, 100 k-points, 675-point k-mesh for the density and further k-points of its own for the field's response): 76 s on 16 vCPUs (Intel Xeon).", "pydefect, finite-size charge corrections, 9 runs: 3 s each on 4 vCPUs (AMD EPYC), summing to 27 s.", "Its runs, timed or not, include those on the perfect crystal, and any on an element, but not those behind its hull of competing phases."]}}